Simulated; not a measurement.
{"formula": "CsKSn2O3", "space_group": "R-3m", "property": "orbital make-up of the electronic states", "method": {"name": "r²SCAN+rVV10, with Löwdin's projections of the states", "program": "our DFT code", "known_error": "In our tests on 61 crystals, our DFT code and VASP agreed within 0.05 eV on a centre and 1 point on a share nine times in ten, but another choice of orbitals often changes a share by 10 to 60% of itself, and typically moves a centre by 0.1 eV, or by 0.3 for an early metal's d and 0.7 for a metal's p."}, "notes": ["Our DFT code projects the states on free atoms' orbitals, made orthogonal by Löwdin's method, and our own script averages over energy, so counts and shares are approximate.", "A shell's centre is the mean energy of the middle 80% of its filled states, over all its element's atoms, and its marks are the means around their 10% and 90% points. Its count includes its share of the bonds, so a formally empty shell has one too.", "What a shell has below the lowest energy that is counted, as in the 2s bands of N, O and F, is left out, so its count can be short.", "Energies are from the valence-band top, and states are counted down to −12 eV, or −17 for Cs 5p, K 3p and Sn 5s. A shell may have gaps between its marks, so its centre is a mean and needn't be a level. Weight in a distant band can pull a mark far out, and the centre too.", "The shares of the highest filled and the lowest empty state are means over any states that are degenerate with them. Those within 0.3 eV can differ, since a flatter band nearby can outweigh that state.", "The rest of the states lies in shells that aren't named, such as most elements' outer s, or in no orbital, as between the atoms. Most metals' empty p shells aren't projected on, so their neighbours' counts and shares take in part of that weight.", "The empty d shell of Cs isn't projected on, so the other atoms' shares take in part of that weight.", "These states are calculated without spin–orbit coupling, which would split Cs 5p and Sn 5p.", "The remaining notes are on the crystal's structure and ground state.", "The gap in r²SCAN+rVV10 is typically 20 to 30% too narrow, by our tests."], "structure": {"cell": {"a": 6.036, "c": 15.685}, "sites": [["Cs", "3a", 0, 0, 0], ["K", "3b", 0, 0, 0.5], ["Sn", "6c", 0, 0, 0.2342], ["O", "9d", 0.5, 0, 0.5]], "relaxed_in": "r²SCAN+rVV10", "starting_structure": "a calculated one, made by putting other elements into a structure from the Materials Project or the Crystallography Open Database and relaxing it with the learned potential PET-OMat"}, "values": {"filled_shells": {"Cs 5p": {"electrons_per_atom": 5.9, "centre_eV": -8.74, "lower_mark_eV": -9.0, "upper_mark_eV": -7.6}, "K 3p": {"electrons_per_atom": 6.0, "centre_eV": -14.42, "lower_mark_eV": -14.6, "upper_mark_eV": -14.3}, "Sn 5s": {"electrons_per_atom": 1.3, "centre_eV": -5.3, "lower_mark_eV": -8.8, "upper_mark_eV": -1.3}, "Sn 5p": {"electrons_per_atom": 1.4, "centre_eV": -3.43, "lower_mark_eV": -6.7, "upper_mark_eV": -1.2}, "O 2p": {"electrons_per_atom": 5.1, "centre_eV": -3.42, "lower_mark_eV": -6.7, "upper_mark_eV": -2.1}}, "shares_within_0.3_eV_of_the_valence_band_top_percent": {"O 2p": 34, "Sn 5p": 34, "Sn 5s": 26, "the rest": 6}, "shares_within_0.3_eV_of_the_conduction_band_bottom_percent": {"Sn 5p": 65, "O 2p": 2, "the rest": 32}, "shares_of_the_highest_filled_state_percent": {"O 2p": 37, "Sn 5p": 31, "Sn 5s": 28, "the rest": 4}, "shares_of_the_lowest_empty_state_percent": {"Sn 5p": 68, "the rest": 32}}, "ground_state": {"method": "r²SCAN+rVV10", "program": "our DFT code", "energy_above_hull_meV_per_atom": 21, "magnetic_order": "none"}, "notes_on_the_results": {"notes": ["The highest energy at which Cs 5p holds most of the states is −8.37 eV, with no empty range between that and the next filled states. The highest energy at which K 3p holds most of the states is −14.32 eV, and the next band begins 5.00 eV above that."]}, "run_times": {"this_property": ["Our DFT code, r²SCAN+rVV10 single point with density of states (7 atoms, 5×5×5 k-mesh, 11×11×11 k-mesh for the density of states): 15 s on 16 vCPUs (Intel Xeon)."]}}